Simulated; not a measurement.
{"formula": "Na3Sr3GaP4", "space_group": "P6_3mc", "property": "refractive index and optical absorption", "method": {"name": "r²SCAN+rVV10 by independent particles, moved to HSE06's gap, without excitons, local fields, phonons or spin–orbit coupling", "program": "dft", "known_error": "In our tests on 54 crystals with direct gaps over 1.2 eV, it missed the refractive index measured below the gap by 3% on average, while Abbe numbers were about a quarter too high, and absorption near the edge was often only half the measured."}, "notes": ["The onsets share the error of HSE06's gap. In our tests on 150 semiconductors to which it gave 1 to 4 eV, HSE06 missed the measured gap by 0.3 eV on average, and was up to about 1 eV too narrow in ionic ones."], "caution": "Some of these results are doubtful; see the notes after them.", "values": {"refractive_index_at_long_wavelengths": 2.63, "electronic_permittivity": 6.89, "refractive_index_at_589_nm": 2.94, "refractive_index_at_589_nm_by_polarisation": {"across c": 2.93, "along c": 2.96}, "birefringence_at_long_wavelengths": 0.031, "birefringence_at_589_nm": 0.027, "abbe_number": null, "onset_of_direct_absorption_at_1_per_μm_eV": 1.62, "onset_above_band_gap_eV": 0.21, "onset_of_direct_absorption_at_10_per_μm_eV": 2.75, "direct_absorption_at_589_nm_per_μm": 2.5, "efficiency_of_an_ideal_solar_cell_0.5_μm_thick_by_direct_absorption_percent": 26.7}, "structure": {"cell": {"a": 9.335, "c": 7.356}, "sites": [["Na", "6c", 0.1342, 0.8658, 0], ["Sr", "6c", 0.4775, 0.5225, 0.3311], ["Ga", "2b", "1/3", "2/3", 0.7061], ["P", "2b", "1/3", "2/3", 0.0445], ["P", "6c", 0.1904, 0.8096, 0.6117]], "relaxed_in": "r²SCAN+rVV10", "starting_structure": "a measured one from the Crystallography Open Database"}, "ground_state": {"method": "r²SCAN+rVV10", "program": "dft", "energy_above_hull_meV_per_atom": 0, "magnetic_order": "none"}, "notes_on_the_results": {"notes": ["Every transition is moved up by 0.40 eV, which makes the least direct gap 1.41 eV, as in HSE06. That is also its band gap.", "The transition across r²SCAN+rVV10's least direct gap, at Γ, is weak: its Kane energy 2|p|²/m is 0.80 eV, as a mean over polarisations (0.00 across c and 2.4 along c). The first transition at that point whose mean Kane energy is 1 eV or more lies 0.23 eV higher.", "Some polarisation reaches 1 per μm at 1.44 eV, and at 1.67 eV all of them do, a spread of 0.23 eV. By axis, it is first reached at 1.67 eV across c and 1.44 eV along c.", "Up to 8 eV, the mean ε₂, smoothed, has a peak of 11 at 4.4 eV.", "Light of 589 nm lies above the direct gap, so the index there is the real part of a complex one, which we haven't tested and which can change fast with the wavelength. The mean index rises by 0.3404 from 656 to 486 nm, for an Abbe number of 5.7, which doesn't count, since the crystal absorbs at or near those wavelengths.", "Sunlight (AM1.5G) offers 32.6 mA/cm² above the band gap of 1.41 eV, of which a film 500 nm thick on a mirror, with no reflection at its front, absorbs 26.3. With only the radiative loss of a perfect absorber with that gap, a film's efficiency would be 26.7%.", "The remaining notes are on the crystal's structure and ground state.", "At its size, the gap in r²SCAN+rVV10 is typically 20 to 40% too narrow, by our tests, and can be under half the real one."]}, "run_times": {"this_property": ["HSE06 single point with band energies (22 atoms, 36 k-points, bands at 2 k-points): 46 s on 32 vCPUs (AMD EPYC).", "r²SCAN+rVV10 single point with independent-particle optics, 2 runs (22 atoms, 36 k-points): 62 s (1 k-point for the optics, 63 empty bands) and 15 min (131 empty bands) on 4 vCPUs (AMD EPYC).", "Together these used 89 vCPU-minutes."]}}